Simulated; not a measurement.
{"formula": "Ba2Bi2O7", "space_group": "Imma", "property": "point defect", "of": {"defect": "interstitial O"}, "method": {"name": "HSE06 supercell at one k-point, with the atoms held where r²SCAN left them after a search in PBEsol, and corrected for its size", "program": "VASP 6.6.1, with our DFT code for the band gap and the permittivities, and pydefect 0.10.1 for the correction"}, "notes": ["Charges from +2 to −2 were calculated, in a supercell of 88 atoms whose images lie 11.4 Å apart. There, at one mean-value k-point, away from Γ, VASP relaxed 17 defect structures with PBEsol, and then, with r²SCAN, the best at each charge that the defect held. A relaxation stops, often at its first step in the second functional, once it is predicted to gain under 4 meV more in the first or 8 meV in the second, and that gain is counted. One that runs out of steps may have up to 50 meV left. The size correction (after Kumagai and Oba) uses a static permittivity of 16.5 to 19.4 by axis.", "Each charge's spin was chosen at a k-point that splits degenerate levels, and in PBEsol unless another came close there, so a higher one may be the true one. Only its likeliest places were calculated, so a lower one may have been missed. Only the nearest neighbours are listed, so longer bonds may be left out."], "caution": "Some of these results are doubtful; see the notes after them.", "structure": {"cell": {"a": 8.011, "b": 11.038, "c": 8.175}, "sites": [["Ba", "4a", 0, 0, 0], ["Ba", "4c", 0.25, 0.25, 0.25], ["Bi", "4b", 0, 0, 0.5], ["Bi", "4d", 0.25, 0.25, 0.75], ["O", "4e", 0, 0.25, 0.8512], ["O", "8h", 0, 0.0915, 0.2851], ["O", "16j", 0.204, 0.1192, 0.5673]], "relaxed_in": "r²SCAN", "starting_structure": "a guess, made by putting other elements into another crystal's structure, and relaxing or resizing it with learned potentials"}, "values": {"host_band_gap_eV": 1.43, "stable_charges": [2, 1, 0], "transition_levels": [{"charges": "+2/+1", "above_valence_band_eV": 0.11, "below_conduction_band_eV": 1.32}, {"charges": "+1/0", "above_valence_band_eV": 0.99, "below_conduction_band_eV": 0.44}]}, "ground_state": {"method": "r²SCAN", "program": "our DFT code", "energy_above_hull_meV_per_atom": 0, "magnetic_order": "none"}, "notes_on_the_results": {"notes": ["VASP then ran HSE06 on three of the defect's structures and on the perfect cell, with the atoms held. Those are the states that were stable in r²SCAN or might become so, and the hybrid hasn't tested any other charge. The valence-band top is the perfect cell's highest level, moved by r²SCAN's step from its k-point to the true top, and the gap of 1.4 eV is HSE06's by our DFT code. These values leave out spin–orbit coupling, which widens the ground state's gap by 0.03 eV.", "As the Fermi level rises through the gap, the defect's charge goes from +2 to +1, then 0. (+2/+1) lies 0.11 eV above the valence-band top and 1.32 eV below the conduction-band bottom. (+1/0) lies 0.99 eV above the valence-band top and 0.44 eV below the conduction-band bottom. No negative state was found to be stable in the gap.", "Counting from the valence-band top, the study from r²SCAN's energies, in the same gap, has (+2/+1) at 0.18 eV; (+1/0) at 0.93 eV.", "At a charge of 0, it has 1 O at 1.47 Å. At a charge of +1, with one unpaired electron and 94% of the atoms' spin on two O, it has 1 O at 1.33 Å. At a charge of +2, it has 2 O at 1.45 to 1.47 Å, and 2 O atoms have moved 0.7 Å towards it.", "At a charge of +1, HSE06 leaves a force of 1.4 eV/Å, net of any in the perfect cell, on an atom, so that state might gain up to some tenths of an eV by relaxing.", "That near the valence-band top, and at so high a charge, (+2/+1) may not lie in the gap at all, given the error of the correction for the cell's size.", "In the study in r²SCAN, the last hole at a charge of +2 is bound hardly more deeply, if at all, than one that traps itself in the perfect crystal, which gains 0.20 eV with its self-interaction avoided. So it may belong or pass to the host, and that charge may not be stable.", "The remaining notes are on the crystal's structure and ground state.", "At its size, the gap in r²SCAN is typically 20 to 40% too narrow, by our tests, and can be under half the real one."], "on_the_method": {"known_error": "This sort of defect wasn't checked systematically, but donors' levels deeper than 0.1 eV were 0.3 eV from measured ones on average, and anion vacancies' 0.5 eV."}}, "run_times": {"this_property": ["Our DFT code, r²SCAN single point (22 atoms, 3×3×3 k-mesh): 15 s on 4 vCPUs (AMD EPYC).", "Our DFT code, HSE06 single point with band energies (22 atoms, 48 k-points, bands at 3 k-points): 19 min on 16 vCPUs (AMD EPYC).", "Our DFT code, r²SCAN single point with band energies (22 atoms, 4×4×4 k-mesh, bands at 4 k-points): 18 s on 4 vCPUs (AMD EPYC).", "Our DFT code, r²SCAN DFPT Γ-point phonons, permittivity and Born charges with their ground state (22 atoms, 4×4×4 k-mesh, further k-points of its own for the field's response): 2.5 min on 16 vCPUs (AMD EPYC).", "pydefect, finite-size charge corrections, 16 runs: 2 to 3 s each on 4 vCPUs, summing to 44 s.", "Its runs, timed or not, include those on the perfect crystal, and the semilocal search for the defect's structures."]}}